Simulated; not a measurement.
{"formula": "FePd5As", "space_group": "P4/mmm", "property": "magnetocrystalline anisotropy and orbital moments", "method": {"name": "r²SCAN with spin–orbit coupling, in the projected form, by second variation, summed by tetrahedra", "program": "dft", "known_error": "On 20 ferromagnetic metals in our tests, given their measured structures and orders, it had the measured easy direction for 16 and the anisotropy constant within a factor of two for 10, but another order can reverse its sign. r²SCAN has no unique form for spins that can tilt. On 60 random magnets with small cells, in the DFT code but with smearing, older PAW data and coarser k-meshes, the spin–orbit part in its multicollinear form, which we trust less, differed from the projected form's by a median of 21%, and had the other sign for 6. In the projected form, second variation came within 10% of self-consistent runs for 56 of the 58 of those that had both."}, "notes": ["The anisotropy is for 0 K, and includes the dipolar energy. We haven't tested the orbital moments against measurements.", "An element's sites are numbered as they come in the structure.", "The remaining notes are on the crystal's structure and ground state.", "r²SCAN can give a metal moments that are too large, or that the real one lacks, and can choose the wrong order."], "caution": "Some of these results are doubtful; see the notes after them.", "structure": {"cell": {"a": 3.936, "c": 6.92}, "sites": [["Fe", "1a", 0, 0, 0], ["Pd", "1c", 0.5, 0.5, 0], ["Pd", "4i", 0, 0.5, 0.2772], ["As", "1d", 0.5, 0.5, 0.5]], "relaxed_in": "r²SCAN", "starting_structure": "a calculated one from the Open Quantum Materials Database"}, "values": {"anisotropy_constant_MJ_per_m3": -0.22, "anisotropy_energy_meV_per_magnetic_atom": -0.14, "easy_plane_at_right_angles_to": "c", "direction_is_clear_of_the_k_point_error": true, "orbital_moments_μB": {"spins along c": {"Fe": 0.067, "Pd1": 0.026, "Pd2": 0.014}, "spins along a": {"Fe": 0.06, "Pd1": 0.023, "Pd2": 0.014}}}, "ground_state": {"method": "r²SCAN", "program": "dft", "energy_above_hull_meV_per_atom": 0, "magnetic_order": "antiferromagnetic"}, "notes_on_the_results": {"notes": ["In the calculated order, spins are parallel out to 5.57 Å, and opposed in all of the Fe–Fe pairs at 6.92 Å and in none at 7.87 Å. The real crystal's pattern can be another.", "Spin–orbit coupling is added to the collinear state by second variation. In r²SCAN the spin moments within atomic spheres are Fe ±3.66, Pd1 ±0.21, Pd2 ±0.15 μB.", "The spins lie in the plane at right angles to c. Along c they cost 0.145 meV per magnetic atom more, so K = −0.216 MJ/m³, to within about 0.013 from the k-points and how they are summed.", "In meV per magnetic atom, the energy along a less that along c is made of −0.048 from spin–orbit coupling in second variation with smearing, +0.003 from removing the smearing and −0.100 from the dipolar fields between the atoms (without a sample's shape). Half the change in each element's spin–orbit energy is Fe +0.184, Pd −0.189, As −0.053. That splits what two elements cause together equally between them, and would add up to the first part if second order were exact.", "Orbital moments are means over a site's atoms, projected on orthogonalised (Löwdin) atomic orbitals, in second variation, and positive where parallel to the atom's spin.", "The elements' parts nearly cancel, so second variation may be far off a self-consistent result.", "The dipolar part is summed over the spin density of the run without spin–orbit coupling. It leaves out each atom's field on itself, taking an atom to be all the points that lie nearest to it.", "In its projected form, r²SCAN sees the spin density only along the direction that is being tested, so a tilt of the spins away from that direction has no exchange field.", "The finest k-mesh has 1,600 points. The directions' energies are summed on it by tetrahedra, which have no smearing but converge more slowly with the k-mesh. The density, the spin and orbital moments and the elements' shares have a Gaussian smearing of 0.1 eV. The PAW data and the cutoff, of 561 eV, are the defaults of the DFT code."]}, "run_times": {"this_property": ["r²SCAN single point (14 atoms, 200 k-points, spin-polarised): 16 s on 8 vCPUs (Intel Xeon).", "NumPy and SciPy, dipolar sum over the spin density: 3 s on 8 vCPUs (Intel Xeon).", "r²SCAN single point with force-theorem magnetic anisotropy, continued from the converged state (14 atoms, 200 k-points, 1,600-point k-mesh for the non-self-consistent bands, spin-polarised): 3.4 min on 8 vCPUs (Intel Xeon).", "Together these used 29 vCPU-minutes."]}}